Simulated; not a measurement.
{"formula": "TcCl3", "space_group": "C2/m", "property": "dielectric response", "method": {"name": "PBEsol+U (U = 3.5 eV on Tc) perturbation theory, at 0 K, in its magnetic order", "program": "dft", "known_error": "In our tests of PBEsol on magnetic insulators, nearly all with a U, the electronic permittivity was typically 17% above the measured one (17 crystals, whose mean errors ran from 5 to 40%), and the static one typically 15% off, mostly too high, and at worst by about 43% (19, many measured at room temperature), but no tested crystal was made of layers or chains or had a moment on a 4d or 5d metal."}, "notes": ["The indices and the reflectance, at normal incidence, hold well below the gap and above the vibrations, and the polarisability is by Clausius and Mossotti's relation. A single permittivity is a mean over directions, and the single index and the reflectance follow from the mean electronic permittivity. The principal indices are listed lowest first, and the birefringence is their spread.", "Tensors have x along a and y in the plane of a and b, and a Born tensor is that of the atom at its site's listed position, with a row for each direction of the field. An element's sites are numbered in the structure's order.", "The listed frequencies are harmonic, at Γ and transverse, with each degenerate set given once. Stability away from Γ wasn't calculated.", "The remaining notes are on the crystal's structure and ground state.", "A real form can lie above another if it is made at high pressure or temperature. DFT can also misrank two forms, as r²SCAN puts rutile above anatase, and hcp Co above bcc.", "Without a U, the gap in r²SCAN+rVV10 of a compound with moments on an open d shell can be several times too narrow.", "r²SCAN+rVV10 can choose the wrong magnetic order, or give one to a crystal that really has none."], "caution": "Some of these results are doubtful; see the notes after them.", "values": {"static_permittivity": 4.69, "electronic_permittivity": 3.91, "ionic_permittivity": 0.78, "refractive_index": 1.98, "principal_refractive_indices": [1.708, 2.078, 2.123], "birefringence": 0.415, "reflectance_below_the_gap": 0.108, "electronic_polarisability_Å3_per_formula_unit": 12.0, "static_permittivity_tensor": [[5.41, 0, 0.06], [0, 5.57, 0], [0.06, 0, 3.1]], "electronic_permittivity_tensor": [[4.51, 0, 0.03], [0, 4.32, 0], [0.03, 0, 2.92]], "born_charges_e": [{"site": "Tc", "mean": 2.25, "tensor": [[2.62, 0, 0.13], [0, 3.05, 0], [0.08, 0, 1.09]]}, {"site": "Cl1", "mean": -0.76, "tensor": [[-0.3, 0, -0.36], [0, -1.6, 0], [-0.27, 0, -0.38]]}, {"site": "Cl2", "mean": -0.75, "tensor": [[-1.16, -0.54, 0.12], [-0.45, -0.73, -0.42], [0.1, -0.25, -0.36]]}], "infrared_active_frequencies_cm-1": [99, 134, 142, 254, 259, 291, 301, 304, 341], "permittivity_that_each_adds": [0.02, 0.0, 0.01, 0.02, 0.02, 0.34, 0.27, 0.05, 0.05], "other_optical_frequencies_cm-1": [86, 108, 119, 136, 140, 147, 186, 262, 280, 283, 293, 300], "highest_polar_longitudinal_frequency_cm-1": 351}, "structure": {"cell": {"a": 6.027, "b": 9.573, "c": 6.208, "beta": 107.9}, "sites": [["Tc", "4g", 0, 0.1408, 0], ["Cl", "4i", 0.249, 0, 0.2695], ["Cl", "8j", 0.2349, 0.3306, 0.2201]], "relaxed_in": "r²SCAN+rVV10", "starting_structure": "a measured one from the Crystallography Open Database"}, "ground_state": {"method": "r²SCAN+rVV10", "program": "dft", "energy_above_hull_meV_per_atom": 18, "magnetic_order": "antiferromagnetic", "kind_of_order_is_decided_in_this_method": false}, "notes_on_the_results": {"notes": ["In r²SCAN+rVV10 the gap is under 0.3 eV, so the crystal was relaxed again in PBEsol+U, with a U of 3.5 eV on Tc. These results are for that crystal, and the structure that is given is the one from which it began. The new cell is 20.0% larger, and its gap on the k-mesh is 2.13 eV.", "Light that passes straight through the layers has indices of 2.078 and 2.123, which differ by 0.045.", "For a field straight across the layers the static permittivity is 3.10. Of the 0.78 that the ions add to the mean permittivity, 0.34 comes from the vibration at 291 cm⁻¹ (kinetic energy 68% Cl and 32% Tc) and 0.27 from that at 301 cm⁻¹ (62% Cl and 38% Tc). The polar vibrations' mean frequency, weighted by what each adds and taken over inverse squares, is 296 cm⁻¹. That leaves out those under 254 cm⁻¹, which together add only 0.03.", "The lowest optical vibration's kinetic energy is 98% Cl, and the highest one's 52% Cl and 48% Tc.", "In PBEsol+U the crystal relaxed again to a b axis 11% longer than the given structure's. So the given structure's own values may differ.", "The structure's symmetry forbids piezoelectricity.", "The remaining notes are on the crystal's structure and ground state.", "The crystal lies 18 meV per atom above another structure of this formula, a measured one (COD 4103494) in space group R-3m.", "The magnetic order is undecided, since the lowest states are too close to rank with confidence."]}, "run_times": {"this_property": ["PBEsol+U single point, 7 runs (spin-polarised): from 17 s to 56 s (both of those: 16 atoms, 32 k-points) on 4 vCPUs (Intel Xeon), summing to 4.3 min.", "PBEsol+U search for the lowest filling of the orbitals, 3 runs (16 atoms, 9 k-points, spin-polarised, light settings): 23 s to 3.7 min each on 4 vCPUs (Intel Xeon), summing to 7.8 min.", "PBEsol+U relaxation, 4 runs (16 atoms, spin-polarised): from 15 s (32 k-points, 2 steps) to 54 s (32 k-points, 10 steps) on 16 vCPUs, summing to 2.3 min.", "PBEsol+U single point with band energies (8 atoms, 192 k-points, bands at 85 k-points, spin-polarised): 16 s on 16 vCPUs (AMD EPYC).", "PBEsol+U single point with band energies, 2 runs (8 atoms, 192 k-points, spin-polarised): 49 s (bands at 30 k-points) and 49 s (bands at 15 k-points) on 4 vCPUs (Intel Xeon).", "PBEsol+U DFPT Γ-point phonons, permittivity and Born charges with their ground state (8 atoms, 84 k-points, 192-point k-mesh for the field's response in a reduced basis, 320-point k-mesh for the sum of the electric susceptibility, spin-polarised): 6.3 min on 16 vCPUs (Intel Xeon).", "Together these used 3.3 vCPU-hours."]}}